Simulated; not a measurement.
{"series": "The ions of Rh(NH2)ₙ, in the gas", "what_changes": "the number of NH2 ligands, n", "about": "These values are gathered from the members' own records, and the series may have further members that aren't given here. A pair of members is compared in the methods that have both. The methods disagree on it if two put it in opposite orders, each by more than any stated margin, and it's otherwise too close to tell if one is within that margin. Signs are counted likewise. A percentage is null where the mean size is within the margin. Agreement between methods doesn't show that they're right.", "quantities": [{"quantity": "the vertical ionisation energy, in eV", "methods_and_checks": ["Single points in PySCF, in a triple-zeta basis with diffuse functions (quadruple zeta for CCSD(T)), on ωB97X-D3(BJ) structures, with a shared spin–orbit shift and, unless the value is vertical, zero-point energy. A member may never have been made. The check that follows covers only the members that are marked as within it. On 24 measured vertical ionisation energies of transition metals' compounds (d⁰ and d¹⁰ halides and oxides, metallocenes and two carbonyls), ωB97M-V is off by a mean of 0.22 eV (2.3%), which passes the limit of 5% that was set beforehand, as do its trends."], "members": [{"member": "Rh(NH2)", "ωB97M-V": 7.51, "PBE0-D3(BJ)": 7.4, "r²SCAN-D4": 7.4, "B2GP-PLYP-D3(BJ)": 7.48, "CCSD(T)": 7.5}, {"member": "Rh(NH2)2", "note": "In ωB97M-V, Rh(NH2)2⁺ at the neutral's structure is a mixture of spins (⟨S²⟩ is 0.45, against 0.00 for a pure singlet), and no energy is corrected for that. In B2GP-PLYP-D3(BJ), Rh(NH2)2⁺ at the neutral's structure slid away from the electronic state that it started in.", "ωB97M-V": 7.97, "PBE0-D3(BJ)": 7.81, "r²SCAN-D4": 7.67, "B2GP-PLYP-D3(BJ)": 8.47, "CCSD(T)": 7.88}, {"member": "Rh(NH2)3", "ωB97M-V": 7.93, "PBE0-D3(BJ)": 7.73, "r²SCAN-D4": 7.57, "B2GP-PLYP-D3(BJ)": 7.78, "CCSD(T)": 7.9}], "agreement": {"margin": 0.05, "all methods": {"on_each_member's_sign": {"agree": 3, "disagree": 0}, "on_each_pair's_order": {"agree": 2, "disagree": 0, "too_close_to_tell": 1}}, "PBE0-D3(BJ) against ωB97M-V": {"on_each_member's_sign": {"agree": 3, "disagree": 0}, "on_each_pair's_order": {"agree": 2, "disagree": 0, "too_close_to_tell": 1}, "mean_difference": -0.157, "mean_absolute_difference_as_percent_of_the_mean_size": 2.0, "mean_absolute_difference_in_changes_between_members_as_percent_of_their_mean_size": 19.6}, "r²SCAN-D4 against ωB97M-V": {"on_each_member's_sign": {"agree": 3, "disagree": 0}, "on_each_pair's_order": {"agree": 2, "disagree": 0, "too_close_to_tell": 1}, "mean_difference": -0.257, "mean_absolute_difference_as_percent_of_the_mean_size": 3.3, "mean_absolute_difference_in_changes_between_members_as_percent_of_their_mean_size": 54.3}, "B2GP-PLYP-D3(BJ) against ωB97M-V": {"on_each_member's_sign": {"agree": 3, "disagree": 0}, "on_each_pair's_order": {"agree": 2, "disagree": 0, "too_close_to_tell": 1}, "mean_difference": 0.107, "mean_absolute_difference_as_percent_of_the_mean_size": 2.9, "mean_absolute_difference_in_changes_between_members_as_percent_of_their_mean_size": 141.3}, "CCSD(T) against ωB97M-V": {"on_each_member's_sign": {"agree": 3, "disagree": 0}, "on_each_pair's_order": {"agree": 2, "disagree": 0, "too_close_to_tell": 1}, "mean_difference": -0.0433, "mean_absolute_difference_as_percent_of_the_mean_size": 0.6, "mean_absolute_difference_in_changes_between_members_as_percent_of_their_mean_size": 17.4}}}, {"quantity": "the adiabatic ionisation energy, in eV", "methods_and_checks": ["Single points in PySCF, in a triple-zeta basis with diffuse functions (quadruple zeta for CCSD(T)), on ωB97X-D3(BJ) structures, with a shared spin–orbit shift and, unless the value is vertical, zero-point energy. A member may never have been made. Each ion has the lowest form that any start reached. Other isomers weren't searched for, and may lie lower. The check that follows covers only the members that are marked as within it. On 23 measured adiabatic ionisation energies of transition metals' compounds (small oxides, carbonyls, Cp compounds and three monofluorides), ωB97M-V is off by a mean of 0.22 eV (2.9%), which passes the limit of 5% that was set beforehand, as do its trends."], "members": [{"member": "Rh(NH2)", "ωB97M-V": 7.52, "PBE0-D3(BJ)": 7.41, "r²SCAN-D4": 7.42, "B2GP-PLYP-D3(BJ)": 7.5, "CCSD(T)": 7.52}, {"member": "Rh(NH2)2", "note": "The methods disagree on the spin of Rh(NH2)2⁺: the triplet is lower in r²SCAN-D4 and B2GP-PLYP-D3(BJ), by up to 0.15 eV. The relaxed Rh(NH2)2⁺ is taken as the singlet in every method. In ωB97M-V, Rh(NH2)2⁺ is a mixture of spins (⟨S²⟩ is 0.66, against 0.00 for a pure singlet), and no energy is corrected for that.", "ωB97M-V": 7.78, "PBE0-D3(BJ)": 7.62, "r²SCAN-D4": 7.51, "B2GP-PLYP-D3(BJ)": 7.95, "CCSD(T)": 7.77}, {"member": "Rh(NH2)3", "ωB97M-V": 7.95, "PBE0-D3(BJ)": 7.75, "r²SCAN-D4": 7.6, "B2GP-PLYP-D3(BJ)": 7.81, "CCSD(T)": 7.93}], "agreement": {"margin": 0.05, "all methods": {"on_each_member's_sign": {"agree": 3, "disagree": 0}, "on_each_pair's_order": {"agree": 2, "disagree": 1}}, "PBE0-D3(BJ) against ωB97M-V": {"on_each_member's_sign": {"agree": 3, "disagree": 0}, "on_each_pair's_order": {"agree": 3, "disagree": 0}, "mean_difference": -0.157, "mean_absolute_difference_as_percent_of_the_mean_size": 2.0, "mean_absolute_difference_in_changes_between_members_as_percent_of_their_mean_size": 20.9}, "r²SCAN-D4 against ωB97M-V": {"on_each_member's_sign": {"agree": 3, "disagree": 0}, "on_each_pair's_order": {"agree": 3, "disagree": 0}, "mean_difference": -0.24, "mean_absolute_difference_as_percent_of_the_mean_size": 3.1, "mean_absolute_difference_in_changes_between_members_as_percent_of_their_mean_size": 58.1}, "B2GP-PLYP-D3(BJ) against ωB97M-V": {"on_each_member's_sign": {"agree": 3, "disagree": 0}, "on_each_pair's_order": {"agree": 2, "disagree": 1}, "mean_difference": 0.00333, "mean_absolute_difference_as_percent_of_the_mean_size": 1.4, "mean_absolute_difference_in_changes_between_members_as_percent_of_their_mean_size": 72.1}, "CCSD(T) against ωB97M-V": {"on_each_member's_sign": {"agree": 3, "disagree": 0}, "on_each_pair's_order": {"agree": 3, "disagree": 0}, "mean_difference": -0.01, "mean_absolute_difference_as_percent_of_the_mean_size": 0.1, "mean_absolute_difference_in_changes_between_members_as_percent_of_their_mean_size": 4.7}}}, {"quantity": "the adiabatic electron affinity, in eV", "methods_and_checks": ["Single points in PySCF, in a triple-zeta basis with diffuse functions (quadruple zeta for CCSD(T)), on ωB97X-D3(BJ) structures, with a shared spin–orbit shift and, unless the value is vertical, zero-point energy. A member may never have been made. Each ion has the lowest form that any start reached. Other isomers weren't searched for, and may lie lower. The check that follows covers only the members that are marked as within it. On 36 measured adiabatic electron affinities of transition metals' compounds (mostly oxides and carbonyls, with only two halides), ωB97M-V is off by a mean of 0.20 eV (9.8%), which passes the limit of 12% that was set beforehand, as do its trends."], "members": [{"member": "Rh(NH2)", "note": "In ωB97M-V, Rh(NH2)⁻ is a mixture of spins (⟨S²⟩ is 0.96, against 0.75 for a pure doublet), and no energy is corrected for that.", "ωB97M-V": 0.68, "PBE0-D3(BJ)": 0.74, "r²SCAN-D4": 0.86, "B2GP-PLYP-D3(BJ)": 0.69, "CCSD(T)": 0.92}, {"member": "Rh(NH2)2", "note": "The methods disagree on the spin of Rh(NH2)2⁻: in CCSD(T) the singlet, at the neutral's structure, is 0.18 eV below the relaxed triplet that is given, in electronic energy. The methods disagree on the spin of Rh(NH2)2⁻: the singlet is lower in r²SCAN-D4, by up to 0.02 eV. The relaxed Rh(NH2)2⁻ is taken as the triplet in every method. In r²SCAN-D4, B2GP-PLYP-D3(BJ) and CCSD(T) the vertical affinity is above the adiabatic one, by up to 0.19 eV in electronic energy, which a method's own lowest structures and states couldn't give. These are single points on ωB97X-D3(BJ)'s, so at least one of the two values is poor there.", "ωB97M-V": 1.25, "PBE0-D3(BJ)": 1.15, "r²SCAN-D4": 1.17, "B2GP-PLYP-D3(BJ)": 1.23}, {"member": "Rh(NH2)3", "ωB97M-V": 0.72, "PBE0-D3(BJ)": 0.53, "r²SCAN-D4": 0.47, "B2GP-PLYP-D3(BJ)": 0.46, "CCSD(T)": 0.63}]}, {"quantity": "the peak of the total cross section for ionisation by electrons, in Å²", "methods_and_checks": ["The binary-encounter-Bethe (BEB) model, on PySCF's Hartree–Fock orbitals with its threshold moved to DFT's ionisation energy, or on G₀W₀'s levels from ωB97X-D3(BJ). Both have core potentials beyond Ne. On 1 measured peak cross section of a transition metal's compound, BEB on Hartree–Fock's levels is off by 0.30 Å² (2.0%), but that is too few to judge."], "members": [{"member": "Rh(NH2)", "BEB on Hartree–Fock's levels": 9.27, "BEB on G₀W₀'s levels": 11.5}, {"member": "Rh(NH2)2", "BEB on Hartree–Fock's levels": 10.7, "BEB on G₀W₀'s levels": 13.4}, {"member": "Rh(NH2)3", "BEB on Hartree–Fock's levels": 13.4, "BEB on G₀W₀'s levels": 16.4}], "agreement": {"BEB on G₀W₀'s levels against BEB on Hartree–Fock's levels": {"on_each_member's_sign": {"agree": 3, "disagree": 0}, "on_each_pair's_order": {"agree": 3, "disagree": 0}, "mean_difference": 2.64, "mean_absolute_difference_as_percent_of_the_mean_size": 23.8, "mean_absolute_difference_in_changes_between_members_as_percent_of_their_mean_size": 18.6}}}, {"quantity": "the mean static electronic polarisability, in Å³", "methods_and_checks": ["ωB97M-V without its VV10 term, in PySCF, with all electrons in x2c-TZVPPall and diffuse functions. The polarisability is the electronic part alone, from the dipole in small static fields. The check that follows covers only the members that are marked as within it. On 16 measured polarisabilities (of hydrides, halides, three metallocenes and OsO4), ωB97M-V is off by a mean of 0.31 Å³ (3.6%), which passes the limit of 6% that was set beforehand, as do its trends."], "members": [{"member": "Rh(NH2)", "ωB97M-V": 6.98}, {"member": "Rh(NH2)2", "ωB97M-V": 9.17}, {"member": "Rh(NH2)3", "ωB97M-V": 10.7}]}]}